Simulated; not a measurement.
{"formula": "Ag2PdO2", "space_group": "Immm", "property": "an insulator's quasiparticle gap, as photoemission measures it", "method": {"name": "G₀W₀, starting from the crystal as relaxed in r²SCAN", "program": "dft", "settings": {"start": "r²SCAN"}, "as_run": ["G₀W₀ from r²SCAN, by the DFT code, on the structure that r²SCAN relaxed in the DFT code, with the screening's full dependence on frequency and without spin–orbit coupling or phonons."], "by_quantity": ["band gap, least direct gap: G₀W₀ from r²SCAN"], "in_general": "One step of many-body perturbation theory corrects a starting functional's band edges for screened exchange and correlation. Excitons, phonons and spin–orbit coupling, which usually lower absorption edges, are left out. Started from r²SCAN it averaged 0.1 eV above 24 simple solids' measured gaps, and started from HSE06 0.3, scattering by 0.2. From r²SCAN, shallow filled d levels left gaps too narrow, by 1.4 eV in CuCl and 0.5 in ZnO, probably partly because our basis is incomplete. The DFT code calculates the quasiparticle levels. Our own scripts extrapolate them in plane waves and k-points, interpolate the corrections onto the crystal's denser bands, and for heavy atoms may estimate spin–orbit coupling from its effect in r²SCAN."}, "notes": ["G₀W₀ from r²SCAN, by the DFT code, on the structure that r²SCAN relaxed in the DFT code, with the screening's full dependence on frequency and without spin–orbit coupling or phonons."], "caution": "Some of these results are doubtful; see the notes after them.", "structure": {"cell": {"a": 3.01, "b": 4.554, "c": 9.938}, "sites": [["Ag", "4i", 0, 0, 0.3576], ["Pd", "2a", 0, 0, 0], ["O", "4j", 0.5, 0, 0.1392]], "relaxed_in": "r²SCAN", "starting_structure": "a measured one from the Crystallography Open Database"}, "values": {"band_gap_by_G₀W₀_from_r²SCAN_in_eV": 0.9, "least_direct_gap_by_G₀W₀_from_r²SCAN_in_eV": 1.7, "excess_of_the_least_direct_gap_over_the_band_gap_by_G₀W₀_from_r²SCAN_in_eV": 0.8}, "notes_on_the_results": {"notes": ["Band gap by G₀W₀: 0.90 eV, indirect, from the zone-boundary point k = (0.5, 0.5, 0.5) to Γ. The least direct gap is 1.70 eV, at Γ. Here k is in the reciprocal axes of the conventional cell.", "In r²SCAN, G₀W₀'s two edge states lie 0.26 eV apart. With bare exact exchange in place of r²SCAN's exchange and correlation they would lie 7.3 eV apart, so screening takes back 6.4 eV. The quasiparticles' weights Z are 0.72 at the top and 0.76 at the bottom.", "Convergence: 243 k-points, with the screening and the empty bands cut off at 100 eV, give an unconverged 0.64 eV. Extrapolating the mesh, from 135 and 243 points, changes that by +0.01 eV. Extrapolating the basis, by runs with harder PAW files and cutoffs of up to 400 eV on a coarser mesh, and by a remainder that is fitted to higher cutoffs in small cells, changes it by +0.25 eV. An edge lies between the mesh's points, where the correction is interpolated. The numerical error is about ±0.06 eV, mostly from the basis."], "on_the_method": {"caveats": ["An edge lies between the mesh's points, where the correction is interpolated. The numerical error is about ±0.06 eV, mostly from the basis."], "uncertainty_of_the_calculation": {"band gap": "0.06 eV"}}}, "run_times": {"this_calculation": ["G₀W₀@r²SCAN quasiparticle energies with their ground state, 5 runs (5 atoms): from 5 s (9 k-points, 189 bands, 100 eV screening cutoff) to 4.2 min (9 k-points, 1,271 bands, 400 eV screening cutoff) on 4 vCPUs (AMD EPYC), summing to 8.8 min.", "G₀W₀@r²SCAN quasiparticle energies with their ground state (5 atoms, 243 k-points, 189 bands, 100 eV screening cutoff): 3.8 min on 16 vCPUs (AMD EPYC).", "r²SCAN single point with band energies (5 atoms, 320 k-points, bands at 69 k-points): 5 s on 4 vCPUs (AMD EPYC).", "r²SCAN+SOC single point with band energies (5 atoms, 240 k-points, with a search for the band edges over many further k-points): 15 s on 16 vCPUs (AMD EPYC).", "Together these used 1.7 vCPU-hours."]}}